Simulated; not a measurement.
{"formula": "Ba6Ag3O", "space_group": "Cmc2_1", "property": "relaxed structure and formation energy", "method": {"name": "r²SCAN", "program": "dft", "known_error": "On alloys and other crystals with few anions or none in our tests, it missed measured formation enthalpies by 0.05 eV per atom and volumes by 1.5% on average. Its competing phases and elements may have used any of our builds. Put on one zero, their energies agreed within 0.13 meV per atom in nine of ten, but about one magnetic run in fifty ended in another state."}, "notes": ["A learned potential took the relaxation's first steps, and DFT finished it. No distortion of lower symmetry was looked for, except any that an order of spins or orbitals brings, so the crystal may be unstable against one.", "The hull is built from a list of measured and predicted phases of these elements, in the same method. Most of those were relaxed by a learned potential and then loosely by DFT, which in a few left the potential's cell as it was.", "In our tests the cohesive energies of 22 transition metals missed by 0.4 eV per atom on average, and a compound carries its elements' errors in proportion.", "The states at the Fermi level are averaged over about 0.1 eV.", "A label such as Ba1 counts that element's sites, in the structure's order.", "The formation energy is relative to bcc Ba, fcc Ag and O₂ molecules.", "Our list of phases has no other structure of this formula, so none was compared."], "structure": {"cell": {"a": 12.992, "b": 16.459, "c": 7.857}, "sites": [["Ba", "4a", 0, 0.0549, 0], ["Ba", "4a", 0, 0.2193, 0.4032], ["Ba", "8b", 0.1528, 0.2662, 0.9429], ["Ba", "8b", 0.1661, 0.4776, 0.4211], ["Ag", "4a", 0, 0.3926, 0.7008], ["Ag", "8b", 0.1674, 0.1037, 0.6436], ["O", "4a", 0, 0.2024, 0.0831]], "relaxed_in": "r²SCAN", "before_relaxation": {"source": "a calculated one from the Alexandria database", "space_group": "Cmc2_1", "cell": {"a": 13.169, "b": 16.588, "c": 7.919}, "sites": [["Ba", "4a", 0, 0.056, 0], ["Ba", "4a", 0, 0.2221, 0.4081], ["Ba", "8b", 0.1533, 0.2676, 0.9428], ["Ba", "8b", 0.1665, 0.4741, 0.4207], ["Ag", "4a", 0, 0.3951, 0.7066], ["Ag", "8b", 0.1661, 0.1034, 0.6417], ["O", "4a", 0, 0.2039, 0.0865]]}}, "values": {"formation_energy_eV_per_atom": -0.675, "energy_above_hull_meV_per_atom": 43, "cohesive_energy_eV_per_atom": 3.04, "band_gap_eV": 0.0, "states_at_fermi_level_per_eV_per_atom": 0.85, "unenhanced_sommerfeld_coefficient_mJ_per_K2_per_mol_of_atoms": 2.0, "density_g_per_cm3": 4.6, "volume_Å3_per_atom": 42.0, "magnetic_order": "none", "dimensions_of_bonding": 3, "is_polar": true, "nearest_neighbours_Å": {"Ba–O": 2.5, "Ba–Ag": 3.35}, "neighbours": {"Ba1": "1 O at 2.51 Å and 4 Ag (2 at 3.58 and 2 at 3.63 Å)", "Ba2": "1 O at 2.53 Å and 3 Ag (2 at 3.45 and 1 at 3.69 Å)", "Ba3": "1 O at 2.50 Å, 3 Ag (1 at 3.45, 1 at 3.54 and 1 at 3.57 Å) and 4 Ba at 3.97 to 4.22 Å", "Ba4": "4 Ag at 3.35 to 3.49 Å and 5 Ba at 4.00 to 4.42 Å", "Ag1": "7 Ba at 3.38 to 3.69 Å", "Ag2": "7 Ba at 3.35 to 3.63 Å", "O": "4 Ba (2 at 2.50, 1 at 2.51 and 1 at 2.53 Å) [OBa₄ tetrahedron, angles 105 to 113°]"}, "lowest_mixture_of_other_formulas": [{"formula": "BaAg", "space_group": "Pnma", "share_of_atoms": 0.6, "formation_energy_eV_per_atom": -0.267, "structure_is_from": "the Materials Project"}, {"formula": "Ba2O", "space_group": "Ibam", "share_of_atoms": 0.3, "formation_energy_eV_per_atom": -1.86, "structure_is_from": "our own calculations"}, {"formula": "Ba", "share_of_atoms": 0.1}], "energy_above_that_mixture_meV_per_atom": 43}, "notes_on_the_results": {"notes": ["The relaxed crystal is itself among the listed phases, one from Alexandria.", "No lower state came from starting with parallel spins. The relaxation ended with a net 0.35 μB in its cell of 20 atoms, which counts as only a trace, so the final run had no spin."]}, "run_times": {"relaxation_and_ground_state": ["The learned potential PET-MAD, first guess at the structure, which DFT may not use (20 atoms): 12 s on 4 vCPUs (Intel Xeon).", "r²SCAN single point, 4 runs (20 atoms): from 52 s (48 k-points, light settings) to 4.7 min (48 k-points, spin-polarised, light settings) on 4 vCPUs, summing to 12 min.", "r²SCAN relaxation, 2 runs (20 atoms): 2.2 min (120 k-points, 3 steps) and 22 min (54 k-points, spin-polarised, 5 steps) on 4 vCPUs (Intel Xeon).", "r²SCAN single point with band energies (20 atoms, 54 k-points, bands at 76 k-points): 56 s on 16 vCPUs (AMD EPYC).", "Together these used 2.7 vCPU-hours."]}}